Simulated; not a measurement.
{"formula": "C11H13ClN2O5S", "space_group": "P-1", "property": "refractive index and optical absorption", "method": {"name": "r²SCAN+rVV10 by independent particles, moved to HSE06's gap, without excitons, local fields, phonons or spin–orbit coupling", "program": "dft", "known_error": "In our tests on three crystals of molecules or rare-gas atoms the refractive index was 6 to 9% too high, partly because their relaxed cells are denser than the measured ones."}, "notes": ["Local fields, which are strong in a molecule or a molecular ion, would lower the index most along its bonds, and can halve the birefringence, though they hardly changed a carbonate's.", "The onsets rest on HSE06's gap, which is too narrow in such crystals, and leave out excitons, which lower a real edge and so take back much of that error, or reverse it. In our two tests, that gap lay 0.3 and 0.4 eV above the measured edge of absorption.", "Coordinates of k are in the reciprocal axes of the conventional cell.", "The remaining notes are on the crystal's structure and ground state.", "In a crystal of molecules, the gap in r²SCAN+rVV10 was typically 35 to 45% narrower than by G₀W₀ in our tests."], "values": {"refractive_index_at_long_wavelengths": 1.73, "electronic_permittivity": 2.98, "refractive_index_at_589_nm": 1.77, "refractive_index_at_589_nm_by_polarisation": {"at 51° from c": 1.6, "at 43° from a": 1.81, "at 45° from b": 1.89}, "birefringence_at_long_wavelengths": 0.247, "birefringence_at_589_nm": 0.294, "abbe_number": 21, "onset_of_direct_absorption_at_1_per_μm_eV": 3.31, "onset_above_band_gap_eV": 0.03, "onset_of_direct_absorption_at_10_per_μm_eV": 4.26, "direct_absorption_at_589_nm_per_μm": 0, "efficiency_of_an_ideal_solar_cell_0.5_μm_thick_by_direct_absorption_percent": 2.1}, "structure": {"cell": {"a": 7.433, "b": 9.522, "c": 10.317, "alpha": 103.36, "beta": 106.37, "gamma": 105.25}, "sites": [["C", "2i", 0.0502, 0.2839, 0.4658], ["C", "2i", 0.1024, 0.677, 0.3104], ["C", "2i", 0.1695, 0.3928, 0.6176], ["C", "2i", 0.2157, 0.6085, 0.2296], ["C", "2i", 0.2362, 0.7892, 0.4592], ["C", "2i", 0.2744, 0.1067, 0.1365], ["C", "2i", 0.3299, 0.8172, 0.8549], ["C", "2i", 0.35, 0.2102, 0.0733], ["C", "2i", 0.4007, 0.0421, 0.207], ["C", "2i", 0.4029, 0.9201, 0.7893], ["C", "2i", 0.4549, 0.75, 0.9238], ["H", "2i", 0.0114, 0.6524, 0.6002], ["H", "2i", 0.0286, 0.7387, 0.2478], ["H", "2i", 0.1121, 0.5265, 0.1255], ["H", "2i", 0.1471, 0.236, 0.4225], ["H", "2i", 0.122, 0.0792, 0.1328], ["H", "2i", 0.1777, 0.7891, 0.8525], ["H", "2i", 0.2501, 0.3371, 0.6827], ["H", "2i", 0.2769, 0.494, 0.6151], ["H", "2i", 0.3321, 0.6965, 0.2185], ["H", "2i", 0.3191, 0.7301, 0.519], ["H", "2i", 0.343, 0.8878, 0.4522], ["H", "2i", 0.3468, 0.9624, 0.2587], ["H", "2i", 0.4018, 0.6663, 0.9722], ["O", "2i", 0.0452, 0.244, 0.9985], ["O", "2i", 0.0442, 0.4469, 0.6819], ["O", "2i", 0.0973, 0.0154, 0.748], ["O", "2i", 0.2897, 0.3813, 0.9557], ["O", "2i", 0.3589, 0.1099, 0.6495], ["N", "2i", 0.1107, 0.8437, 0.5317], ["N", "2i", 0.2191, 0.2834, 1.0039], ["S", "2i", 0.2372, 0.9884, 0.682], ["Cl", "2i", 0.3401, 0.5015, 0.3223]], "relaxed_in": "r²SCAN+rVV10", "starting_structure": "a measured one from the Crystallography Open Database"}, "ground_state": {"method": "r²SCAN+rVV10", "program": "dft", "energy_above_hull_meV_per_atom": 374, "magnetic_order": "none"}, "notes_on_the_results": {"notes": ["Every transition is moved up by 1.10 eV, which makes the least direct gap 3.28 eV, as in HSE06. That is also its band gap.", "The transition across r²SCAN+rVV10's least direct gap, at the zone-boundary point k = (0.5, 0, −0.5), is forbidden or nearly so: its Kane energy 2|p|²/m is under 0.01 eV. The first transition at that point whose mean Kane energy is 1 eV or more lies 2.27 eV higher.", "Some polarisation reaches 1 per μm at 3.29 eV, and each has done so by 3.97 eV. But they don't all reach it at once until 4.58 eV.", "Up to 10 eV, the mean ε₂, smoothed by 0.1 eV, has 6 peaks, of which the lowest in energy and the most prominent are 0.50 at 3.5 eV, 1.2 at 5.1 eV, 1.7 at 5.7 eV and 2.6 at 6.5 eV."]}, "run_times": {"this_property": ["HSE06 single point with band energies (66 atoms, 18 k-points, bands at 6 k-points): 64 s on 32 vCPUs (Intel Xeon).", "r²SCAN+rVV10 single point with independent-particle optics (66 atoms, 36 k-points, 267 bands, k·p interpolation between the k-points): 2.0 min on 16 vCPUs (Intel Xeon).", "r²SCAN+rVV10 single point with independent-particle optics (66 atoms, 36 k-points, 1 k-point for the optics, 85 empty bands): 63 s on 16 vCPUs (Intel Xeon).", "Together these used 83 vCPU-minutes."]}}